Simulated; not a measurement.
{"formula": "HoPS4", "space_group": "I4_1/acd", "property": "orbital make-up of the electronic states", "method": {"name": "r²SCAN, with Löwdin's projections of the states", "program": "our DFT code", "known_error": "In our tests on 61 crystals, our DFT code and VASP agreed within 0.05 eV on a centre and 1 point on a share nine times in ten, but another choice of orbitals often changes a share by 10 to 60% of itself, and typically moves a centre by 0.1 eV, or by 0.3 for an early metal's d and 0.7 for a metal's p."}, "notes": ["Our DFT code projects the states on free atoms' orbitals, made orthogonal by Löwdin's method, and our own script averages over energy, so counts and shares are approximate.", "A shell's centre is the mean energy of the middle 80% of its filled states, over all its element's atoms, and its marks are the means around their 10% and 90% points. Its count includes its share of the bonds, so a formally empty shell has one too.", "Energies are from the valence-band top, and states are counted down to −17 eV. A shell may have gaps between its marks, so its centre is a mean and needn't be a level. Weight in a distant band can pull a mark far out, and the centre too.", "The shares of the highest filled and the lowest empty state are means over any states that are degenerate with them. Those within 0.3 eV can differ, since a flatter band nearby can outweigh that state.", "The rest of the states lies in shells that aren't named, such as most elements' outer s, or in no orbital, as between the atoms. Most metals' empty p shells aren't projected on, so their neighbours' counts and shares take in part of that weight.", "The d shell of Ho is wide enough to take in part of the neighbours' states, so its weight in the filled states can be too high.", "The remaining notes are on the crystal's structure and ground state.", "A real form can lie above another if it is made at high pressure or temperature. DFT can also misrank two forms, as r²SCAN puts rutile above anatase, and hcp Co above bcc.", "Ho is calculated as trivalent, with its 4f electrons held in the core, so their moment and levels are left out. Its PAW file is pslibrary's, regenerated with an added f projector that was set by agreement with VASP.", "The gap in r²SCAN is usually too narrow, but the 4f levels that are left out, above all Pr's and Tb's, can really lie inside a wide gap, and make the real one narrower still."], "values": {"filled_shells": {"Ho 5d": {"electrons_per_atom": 1.7, "centre_eV": null, "lower_mark_eV": null, "upper_mark_eV": -0.8}, "P 3p": {"electrons_per_atom": 2.8, "centre_eV": null, "lower_mark_eV": null, "upper_mark_eV": -3.9}, "S 3p": {"electrons_per_atom": 4.6, "centre_eV": -2.34, "lower_mark_eV": -5.7, "upper_mark_eV": -0.5}}, "shares_within_0.3_eV_of_the_valence_band_top_percent": {"S 3p": 94, "Ho 5d": 3, "P 3p": 1, "the rest": 2}, "shares_within_0.3_eV_of_the_conduction_band_bottom_percent": {"Ho 5d": 47, "S 3p": 23, "P 3p": 3, "the rest": 28}, "shares_of_the_highest_filled_state_percent": {"S 3p": 96, "Ho 5d": 2, "the rest": 1}, "shares_of_the_lowest_empty_state_percent": {"Ho 5d": 48, "S 3p": 21, "P 3p": 2, "the rest": 29}}, "structure": {"origin_choice": 2, "cell": {"a": 10.696, "c": 19.002}, "sites": [["Ho", "8a", 0, 0.25, 0.375], ["Ho", "8b", 0, 0.25, 0.125], ["P", "16e", 0.0375, 0, 0.25], ["S", "32g", 0.066, 0.0046, 0.8397], ["S", "32g", 0.0872, 0.1136, 0.0036]], "relaxed_in": "r²SCAN", "starting_structure": "a calculated one from the Materials Project"}, "ground_state": {"method": "r²SCAN", "program": "our DFT code", "energy_above_hull_meV_per_atom": 6, "magnetic_order_without_4f_moments": "none"}, "notes_on_the_results": {"notes": ["Part of Ho 5d lies far down, among the s bands, which pull its lower mark down to −11.9 eV, and can pull its centre too, which comes out at −3.36 eV, so neither is given as a value.", "Part of P 3p lies far down, among the s bands, which pull its lower mark down to −12.9 eV, and can pull its centre too, which comes out at −7.64 eV, so neither is given as a value.", "The remaining notes are on the crystal's structure and ground state.", "The crystal lies 6 meV per atom above another structure of this formula, one built by analogy with a form of LuPS₄, in space group P2_1/c."]}, "run_times": {"this_property": ["Our DFT code, r²SCAN single point with density of states (48 atoms, 3×3×3 k-mesh, 6×6×6 k-mesh for the density of states): 74 s on 16 vCPUs (AMD EPYC)."]}}